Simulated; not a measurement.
{"formula": "Pt2CuB", "space_group": "Cmcm", "property": "electric field gradients and quadrupole couplings", "method": {"name": "r²SCAN", "program": "dft", "known_error": "These runs use's own PAW data, which differ from the ground state's."}, "notes": ["The gradients are for atoms at rest. Vzz is the tensor's principal value of largest size. A coupling is the size of eQVzz/h, for the isotope's tabulated quadrupole moment Q (Stone, IAEA, INDC(NDS)-0833, 2021).", "Spin–orbit coupling is left out, which can move the gradients at and beside Pt. In our tests it moved some heavy elements' by next to nothing, and Bi's in Bi₂Se₃ by over half.", "We haven't compared a gradient at Pt with measurement, so the known error doesn't cover it."], "caution": "Some of these results are doubtful; see the notes after them.", "structure": {"cell": {"a": 3.383, "b": 10.645, "c": 5.512}, "sites": [["Pt", "8f", 0, 0.1419, -0.0014], ["Cu", "4c", 0, 0.5042, 0.25], ["B", "4c", 0, 0.2987, 0.25]], "relaxed_in": "r²SCAN", "starting_structure": "a calculated one from the Open Quantum Materials Database"}, "values": {"sites": {"Pt": {"Vzz_1e21_V_per_m2": -10.9, "asymmetry": 0.94, "Vzz_axis": "at 56° to its shortest bond (to B)"}, "Cu": {"Vzz_1e21_V_per_m2": 3.59, "asymmetry": 0.03, "isotope": "63Cu", "quadrupole_coupling_size_MHz": 19.1, "highest_NQR_line_MHz": 9.56}, "B": {"Vzz_1e21_V_per_m2": 0.16, "asymmetry": 0.34, "isotope": "11B", "quadrupole_coupling_size_MHz": 0.154, "highest_NQR_line_MHz": 0.078}}}, "ground_state": {"method": "r²SCAN", "program": "dft", "energy_above_hull_meV_per_atom": 0, "magnetic_order": "none"}, "notes_on_the_results": {"notes": ["By Löwdin's projections in the DFT code, Pt's d orbitals hold 8.91 electrons, and dxy + dx²−y² − (dxz + dyz)/2 − dz² is +0.11, with z along the axis of Vzz. These counts move charge from anions to cations, so they compare only between sites with like neighbours, and to about 0.03 electron. A positive imbalance makes Vzz more positive, but uneven p orbitals, which aren't counted, often outweigh it.", "The gradient at Pt is what is left of large parts that cancel.", "At Cu and B, a coarser mesh of k-points may change the gradient by up to a quarter, or by 0.04 × 10²¹ V/m² where it is small.", "Where the asymmetry is near 1, Vzz's sign and axis say little."]}, "run_times": {"this_property": ["r²SCAN single point with electric field gradients (8 atoms, 3,840 k-points): 2.4 min on 4 vCPUs (Intel Xeon).", "r²SCAN single point with electric field gradients on a coarser k-mesh as a check (8 atoms, 1,920 k-points): 41 s on 4 vCPUs (Intel Xeon).", "r²SCAN single point (8 atoms, 900 k-points): 35 s on 4 vCPUs (AMD EPYC).", "Together these used 15 vCPU-minutes."]}}